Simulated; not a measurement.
{"formula": "ZrPd6Bi", "space_group": "P4/mmm", "property": "relaxed structure and formation energy", "method": {"name": "r²SCAN", "program": "dft", "known_error": "On alloys and other crystals with few anions or none in our tests, it missed measured formation enthalpies by 0.05 eV per atom and volumes by 1.5% on average. Its competing phases and elements may have used any of our builds. Put on one zero, their energies agreed within 0.13 meV per atom in nine of ten, but about one magnetic run in fifty ended in another state."}, "notes": ["A learned potential took the relaxation's first steps, and DFT finished it. No distortion of lower symmetry was looked for, except any that an order of spins or orbitals brings, so the crystal may be unstable against one.", "The values with spin–orbit coupling rest on a further run, with no atom moved. All the others leave it out. In our tests on four compounds of Pb, formation energies lay 0.12 eV per atom below measured enthalpies on average without the coupling, and 0.03 below with it.", "The hull is built from a list of measured and predicted phases of these elements, in the same method. Most of those were relaxed by a learned potential and then loosely by DFT, which in a few left the potential's cell as it was.", "In our tests the cohesive energies of 22 transition metals missed by 0.4 eV per atom on average, and a compound carries its elements' errors in proportion.", "Without spin–orbit coupling, which lowers free atoms of Tl, Pb, Bi and Po, the cohesive energy is too high.", "The states at the Fermi level are averaged over about 0.1 eV.", "A label such as Pd1 counts that element's sites, in the structure's order.", "The formation energy is relative to ω-Zr (lower in r²SCAN than its usual form), fcc Pd (ferromagnetic in r²SCAN, unlike the real metal; the moments lower that metal by about 10 meV per Pd atom) and rhombohedral Bi.", "Our list of phases has no other structure of this formula, so none was compared."], "values": {"formation_energy_eV_per_atom": -0.53, "energy_above_hull_meV_per_atom": 15, "cohesive_energy_eV_per_atom": 4.6, "band_gap_eV": 0.0, "states_at_fermi_level_per_eV_per_atom": 0.41, "unenhanced_sommerfeld_coefficient_mJ_per_K2_per_mol_of_atoms": 0.97, "density_g_per_cm3": 11.72, "volume_Å3_per_atom": 16.63, "magnetic_order": "none", "formation_energy_with_spin_orbit_eV_per_atom": -0.51, "band_gap_with_spin_orbit_eV": 0.0, "states_at_fermi_level_with_spin_orbit_per_eV_per_atom": 0.42, "dimensions_of_bonding": 3, "is_polar": false, "nearest_neighbours_Å": {"Pd–Pd": 2.8, "Zr–Pd": 2.8, "Pd–Bi": 2.86}, "neighbours": {"Zr": "12 Pd (8 at 2.80 and 4 at 2.86 Å) [cuboctahedron]", "Pd1": "8 Pd at 2.80 Å and 4 Zr at 2.86 Å [cuboctahedron]", "Pd2": "4 Bi at 2.86 Å and 8 Pd at 2.94 Å [cuboctahedron]", "Pd3": "2 Zr at 2.80 Å, 8 Pd (2 at 2.80, 4 at 2.86 and 2 at 2.94 Å) and 2 Bi at 2.94 Å [cuboctahedron]", "Bi": "12 Pd (4 at 2.86 and 8 at 2.94 Å) [cuboctahedron]"}, "lowest_mixture_of_other_formulas": [{"formula": "Pd5Bi2", "space_group": "C2/m", "share_of_atoms": 0.438, "formation_energy_eV_per_atom": -0.256, "structure_is_from": "the Materials Project"}, {"formula": "ZrPd3", "space_group": "P6_3/mmc", "share_of_atoms": 0.375, "formation_energy_eV_per_atom": -0.847, "structure_is_from": "the Materials Project"}, {"formula": "ZrPd5", "space_group": "Cmmm", "share_of_atoms": 0.188, "formation_energy_eV_per_atom": -0.617, "structure_is_by_analogy": true}], "energy_above_that_mixture_meV_per_atom": 15}, "structure": {"cell": {"a": 4.044, "c": 8.133}, "sites": [["Zr", "1a", 0, 0, 0], ["Pd", "1c", 0.5, 0.5, 0], ["Pd", "1d", 0.5, 0.5, 0.5], ["Pd", "4i", 0, 0.5, 0.2381], ["Bi", "1b", 0, 0, 0.5]], "relaxed_in": "r²SCAN", "before_relaxation": {"source": "a calculated one from the Alexandria database", "space_group": "P4/mmm", "cell": {"a": 4.085, "c": 8.199}, "sites": [["Zr", "1a", 0, 0, 0], ["Pd", "1c", 0.5, 0.5, 0], ["Pd", "1d", 0.5, 0.5, 0.5], ["Pd", "4i", 0, 0.5, 0.2383], ["Bi", "1b", 0, 0, 0.5]]}}, "notes_on_the_results": {"notes": ["The relaxed crystal is itself among the listed phases, one from Alexandria.", "No lower state came from starting with parallel or opposed spins."]}, "run_times": {"relaxation_and_ground_state": ["The learned potential PET-MAD, first guess at the structure, which DFT may not use (8 atoms): 14 s on 4 vCPUs (Intel Xeon).", "r²SCAN single point, 11 runs: from 4 s (8 atoms, 294 k-points, light settings) to 32 s (16 atoms, 108 k-points, spin-polarised, light settings) on 4 vCPUs, summing to 2.5 min.", "r²SCAN single point (16 atoms, 144 k-points, spin-polarised, light settings): 7 s on 16 vCPUs (AMD EPYC).", "r²SCAN relaxation (8 atoms, 294 k-points, 6 steps): 19 s on 4 vCPUs (Intel Xeon 6975P-C).", "r²SCAN single point with band energies (8 atoms, 384 k-points, bands at 160 k-points): 33 s on 4 vCPUs (Intel Xeon Platinum 8259CL).", "r²SCAN single point with density of states (8 atoms, 128 k-points, 1,024-point k-mesh for the density of states): 10 s on 4 vCPUs (AMD EPYC 9R45).", "r²SCAN+SOC single point with density of states (8 atoms, 128 k-points, 1,024-point k-mesh for the density of states): 50 s on 4 vCPUs (Intel Xeon 6975P-C).", "Together these used 20 vCPU-minutes."]}}